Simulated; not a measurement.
{"formula": "Sr2MgAu4Sn3", "space_group": "P-4m2", "property": "orbital make-up of the electronic states", "method": {"name": "r²SCAN, with Löwdin's projections of the states", "program": "our DFT code", "known_error": "In our tests on 61 crystals, our DFT code and VASP agreed within 0.05 eV on a centre and 1 point on a share nine times in ten, but another choice of orbitals often changes a share by 10 to 60% of itself, and typically moves a centre by 0.1 eV, or by 0.3 for an early metal's d and 0.7 for a metal's p."}, "notes": ["Our DFT code projects the states on free atoms' orbitals, made orthogonal by Löwdin's method, and our own script averages over energy, so counts and shares are approximate.", "A shell's centre is the mean energy of the middle 80% of its filled states, over all its element's atoms, and its marks are the means around their 10% and 90% points. Its count includes its share of the bonds, so a formally empty shell has one too.", "Energies are from the Fermi level, and states are counted down to −12 eV, or −17 for Sn 5s and Sn 5p. A shell may have gaps between its marks, so its centre is a mean and needn't be a level. Weight in a distant band can pull a mark far out, and the centre too.", "Densities of states are of both spins, and are converged to about 5%, except beside narrow peaks and in dips. Those at the Fermi level are averaged over about 0.1 eV, so beside a steep edge they take in its tail.", "The rest of the states lies in shells that aren't named, such as most elements' outer s, or in no orbital, as between the atoms. Most metals' empty p shells aren't projected on, so their neighbours' counts and shares take in part of that weight.", "The empty d shell of Sr is projected on for the shares, and not for the counts.", "The d shell of Sr is wide enough to take in part of the neighbours' states, so its weight at the Fermi level can be too high.", "These states are calculated without spin–orbit coupling, which would split Au 5d and Sn 5p."], "structure": {"cell": {"a": 4.678, "c": 11.25}, "sites": [["Sr", "2g", 0, 0.5, 0.262], ["Mg", "1a", 0, 0, 0], ["Au", "1c", 0.5, 0.5, 0.5], ["Au", "1d", 0, 0, 0.5], ["Au", "2g", 0, 0.5, 0.8704], ["Sn", "1b", 0.5, 0.5, 0], ["Sn", "2g", 0, 0.5, 0.6315]], "relaxed_in": "r²SCAN", "starting_structure": "a calculated one from the Alexandria database"}, "values": {"filled_shells": {"Au 5d": {"electrons_per_atom": 9.7, "centre_eV": -4.99, "lower_mark_eV": -5.8, "upper_mark_eV": -3.8}, "Sn 5s": {"electrons_per_atom": 1.7, "centre_eV": -7.57, "lower_mark_eV": -9.4, "upper_mark_eV": -2.3}, "Sn 5p": {"electrons_per_atom": 3.4, "centre_eV": -2.9, "lower_mark_eV": -6.0, "upper_mark_eV": -0.5}}, "states_at_the_fermi_level_per_eV_per_atom": 0.42, "mean_states_per_eV_per_atom_in_ranges_from_the_fermi_level": {"−1.5 to 0 eV": 0.43, "−0.3 to 0 eV": 0.39, "0 to 0.3 eV": 0.39, "0 to 1.5 eV": 0.32}, "shares_at_the_fermi_level_percent": {"Sn 5p": 37, "Sr 4d": 28, "Au 5d": 9, "Sn 5s": 3, "the rest": 24}, "states_at_the_fermi_level_per_eV_per_atom_of_its_element": {"Sr 4d": 0.58, "Au 5d": 0.092, "Sn 5s": 0.039, "Sn 5p": 0.51}}, "ground_state": {"method": "r²SCAN", "program": "our DFT code", "energy_above_hull_meV_per_atom": 21, "magnetic_order": "none"}, "notes_on_the_results": {"notes": ["Within 1.5 eV of the Fermi level the density of states, per eV and atom and averaged over about 0.1 eV, is highest (0.50) at −0.70 eV. Within 1.5 eV of the Fermi level it is lowest (0.21) at +1.30 eV."]}, "run_times": {"this_property": ["Our DFT code, r²SCAN single point with density of states, 2 runs (10 atoms, 256 k-points, 1,176-point k-mesh for the density of states): 34 to 45 s each on 16 vCPUs (AMD EPYC).", "Of these, the runs added for the analysis of the shells (methods run: r²SCAN) used 12 vCPU-minutes.", "Of these, the runs added for the analysis of the Fermi level (methods run: r²SCAN) used 9.1 vCPU-minutes.", "A calculation may also rest on runs that weren't added for it."]}}